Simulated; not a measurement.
{"material": "amorphous SiO₂/largely crystalline HfO₂ with an oxide layer of 75% Ba and 25% Sr", "family": "dipole layers between amorphous silica and largely crystalline hafnia", "design": {"dopant": "Sr", "codopant": "Ba", "share": 75}, "added_cations_1e14_per_cm2": {"Ba": 5.44, "Sr": 1.81}, "method": "Learned potentials made this structure. NEP89 quenched the two films, and PET-MAD relaxed them, and then, with every mass set to 25 u, melted the middle of the stack at 5000 K, held it at 3200 K for 4.5 ps, cooled it to 1400 K in 9 ps and then to 100 K, and relaxed it. r²SCAN at 500 eV (PAW, Γ point, dipole correction) then relaxed it for up to 12 steps, towards 0.12 eV/Å. Atoms tagged 0 stayed where the potentials put them, and those tagged 2 moved as one body. The undoped stacks' and crystalline oxides' values were calculated beforehand in the DFT code, with the same PAW files. A threshold shift is the vacuum step of a blank, which is the same stack with a layer of HfO₂, less this stack's.", "check_against_measurements": "This method missed its check: for six elements, differences between mean shifts were 0.32 V off, where 0.25 was allowed and predicting no change gives 0.44. That supports a large change's direction, and not its size. The other quantities are unchecked. No measured shift was compared for Ba. Measured with Sr alone, in other stacks: the most negative of five caps of unknown dose (Kirsch et al., Applied Physics Letters, 2008), whose shifts were 0.25 to 0.6 V in size (Sivasubramani et al., VLSI Symposium 2007).", "limits": "There is no silicon channel, gate metal or fixed charge, and the layer was put at the interface by hand. The potentials have no explicit long-range electrostatics. PET-MAD's energies favour large dipoles more than r²SCAN's do, so it probably exaggerates differences between layers. The slab's free faces can set its gap. The melt's height is fixed by an assumed volume for each oxide, which the added thickness mostly repeats.", "note": "This is one small glass. Its step scatters from glass to glass by 0.6 to 1.2 V, depending on the layer, so only the mean of many is a prediction. A state's shares are as the DFT code divides it among the atoms, and another division would give other shares.", "zero_of_the_shifts": "The blank only adds HfO₂ to HfO₂, which should shift nothing, yet its vacuum step lies 0.26 ± 0.05 V from that of the stack with no layer, for an unknown cause. So the zero of these shifts is unsure by about that much, and those from the blank were mostly more negative than the measured ones.", "threshold_shift_of_all_cells_V": {"mean": -1.369, "standard_error": 0.078, "cells": 128, "mean_from_the_stack_with_no_layer": -1.104}, "r2SCAN": {"vacuum_step_hafnia_less_silica_eV": 0.807, "slab_gap_eV": 3.165, "highest_filled_state_shares": {"O": 0.94, "Si": 0.0, "Hf": 0.05, "Ba": 0.0, "Sr": 0.01}, "lowest_empty_state_shares": {"O": 0.69, "Si": 0.2, "Hf": 0.01, "Ba": 0.07, "Sr": 0.04}, "threshold_shift_V": -2.097, "largest_force_left_eV_per_angstrom": 0.118, "dopants": {"Ba": {"effective_coordination_number": 4.71, "oxygen_bond_angstrom": 2.651, "share_of_its_oxygens_on_Si": 0.64, "share_of_its_oxygens_on_Hf": 0.43}, "Sr": {"effective_coordination_number": 4.92, "oxygen_bond_angstrom": 2.513, "share_of_its_oxygens_on_Si": 0.55, "share_of_its_oxygens_on_Hf": 0.45}}, "Si_O_Si_bridges": 42, "oxygens_on_one_Si": 12, "O_O_bonds": 0}, "structure_from_the_learned_potentials": {"cell_angstrom": [10.5, 10.5, 30.0], "elements": "O O O Si O Si Si Si Si O O O Si O O Si O O Si O Si O O Si O Si O Si O Si O O O O O Si O O Si O Si O O O O O O Si O O O O O O O Si O Si Si Si Si O Si O O O O O Si O O O O Hf O Hf Hf O O O O O O O O O Hf Hf O O O Hf O Hf O O O O Hf O Hf O O O Hf O Hf Hf O O O O Hf Hf Hf O Hf Hf O Hf O O O Hf Hf Hf O O O Hf O Hf O O O O O O O O Hf O O O Ba O Sr O O O Ba O Ba O Ba O Ba O Ba Sr", "tags": "1010011110010111110000110000100011111101010100100001000111101011010101002212212212222111212111222221221121112122122111121111221212211121211112221111111111111111", "positions_angstrom": [[2.59, 4.825, 10.657], [8.64, 5.703, 7.76], [2.169, 9.799, 9.463], [5.654, 4.928, 6.95], [6.681, 10.021, 9.06], [5.31, 0.358, 8.916], [9.422, 3.62, 10.961], [4.557, 7.784, 11.937], [1.498, 4.735, 9.502], [6.353, 4.644, 8.397], [8.553, 8.902, 7.642], [4.928, 2.126, 15.322], [1.719, 0.686, 8.741], [9.219, 2.017, 11.112], [8.497, 6.668, 12.359], [10.162, 0.702, 10.73], [4.604, 0.984, 10.207], [0.258, 0.073, 12.065], [2.967, 1.622, 6.172], [2.766, 3.223, 5.861], [8.082, 9.222, 9.139], [2.188, 3.916, 8.23], [7.966, 7.92, 10.094], [3.366, 1.556, 15.298], [8.873, 7.211, 5.613], [7.969, 4.474, 8.607], [9.904, 9.843, 5.601], [2.728, 4.519, 6.814], [9.528, 4.251, 12.426], [0.227, 0.651, 6.142], [0.451, 7.987, 6.982], [4.494, 1.259, 5.678], [0.2, 6.154, 13.845], [9.236, 10.21, 9.831], [8.117, 4.287, 10.195], [3.347, 8.729, 9.082], [1.026, 1.405, 10.016], [8.364, 5.193, 14.582], [8.563, 2.838, 6.219], [5.273, 3.266, 12.966], [8.208, 5.837, 6.189], [10.013, 3.192, 15.194], [2.876, 1.287, 7.766], [7.402, 2.748, 14.678], [8.455, 3.114, 7.833], [5.592, 3.574, 6.085], [3.697, 7.04, 13.015], [9.53, 8.482, 6.428], [0.432, 0.506, 7.758], [6.58, 5.996, 6.142], [1.726, 0.815, 5.48], [3.802, 8.127, 10.512], [4.114, 5.325, 7.076], [0.811, 6.047, 8.769], [7.326, 1.817, 5.804], [7.512, 7.705, 11.644], [6.389, 0.862, 13.328], [5.939, 2.297, 14.03], [6.228, 9.726, 13.373], [1.43, 6.865, 7.517], [8.503, 3.756, 15.399], [1.761, 5.754, 6.366], [9.31, 5.636, 13.307], [0.175, 3.963, 10.045], [8.563, 4.352, 5.533], [6.003, 7.078, 11.606], [5.712, 1.647, 7.917], [4.426, 9.613, 8.275], [5.797, 2.002, 6.346], [4.913, 9.318, 12.464], [2.737, 7.598, 8.147], [9.898, 2.016, 5.838], [8.185, 3.033, 22.707], [9.659, 10.032, 24.091], [1.554, 1.26, 20.836], [9.661, 3.032, 24.092], [1.822, 8.282, 22.988], [6.87, 8.362, 20.852], [0.455, 4.78, 24.459], [2.935, 6.532, 22.704], [0.059, 0.696, 16.12], [5.656, 6.534, 22.51], [8.514, 1.283, 24.52], [3.263, 4.782, 24.518], [8.183, 6.535, 22.708], [4.338, 5.093, 20.089], [5.181, 3.125, 20.386], [2.676, 8.244, 19.121], [0.454, 8.283, 24.462], [9.483, 8.124, 20.238], [5.655, 10.032, 22.51], [5.411, 10.053, 20.323], [4.321, 8.128, 20.372], [0.033, 6.417, 20.496], [0.408, 3.031, 22.504], [5.703, 1.282, 24.467], [2.937, 3.032, 22.703], [8.514, 8.284, 24.52], [4.409, 3.031, 24.094], [4.196, 1.224, 20.482], [7.072, 1.283, 22.995], [3.262, 1.283, 24.517], [6.788, 6.814, 18.669], [3.623, 6.659, 18.108], [7.074, 4.783, 22.994], [1.303, 10.036, 18.947], [5.732, 6.542, 20.398], [10.472, 10.179, 20.476], [0.406, 10.031, 22.505], [6.686, 4.783, 20.946], [0.406, 6.533, 22.505], [8.515, 4.785, 24.519], [7.929, 8.484, 18.888], [7.07, 8.284, 22.997], [1.824, 4.781, 22.988], [9.115, 8.265, 17.16], [2.645, 5.022, 18.895], [2.74, 1.187, 19.082], [9.621, 4.696, 20.052], [4.406, 10.032, 24.095], [1.61, 4.728, 20.777], [0.749, 2.354, 18.533], [1.636, 8.432, 16.975], [1.04, 2.609, 16.506], [1.823, 1.283, 22.988], [9.659, 6.533, 24.091], [1.549, 8.271, 20.868], [5.703, 4.782, 24.464], [2.289, 2.667, 14.772], [4.406, 6.531, 24.094], [5.658, 3.031, 22.51], [0.097, 9.632, 17.308], [3.359, 3.105, 19.048], [6.657, 1.252, 20.875], [3.261, 8.282, 24.516], [3.819, 9.94, 18.685], [0.454, 1.283, 24.459], [3.321, 0.226, 14.416], [1.18, 6.553, 18.908], [9.506, 1.461, 20.66], [0.189, 3.028, 20.409], [2.934, 10.033, 22.704], [8.183, 10.033, 22.707], [5.702, 8.282, 24.469], [9.217, 0.722, 13.965], [1.79, 4.404, 17.071], [7.907, 1.7, 18.798], [6.05, 3.048, 18.698], [6.597, 9.941, 18.697], [9.281, 10.198, 18.796], [4.953, 3.55, 10.522], [8.226, 3.971, 16.936], [5.851, 4.85, 17.182], [6.275, 9.156, 14.824], [2.38, 4.928, 13.292], [7.5, 9.14, 12.444], [10.454, 6.202, 16.527], [2.788, 1.381, 16.847], [4.093, 8.764, 16.03], [2.817, 0.145, 12.02]]}, "structure_after_r2SCAN": {"cell_angstrom": [10.5, 10.5, 30.0], "elements": "O O O Si O Si Si Si Si O O O Si O O Si O O Si O Si O O Si O Si O Si O Si O O O O O Si O O Si O Si O O O O O O Si O O O O O O O Si O Si Si Si Si O Si O O O O O Si O O O O Hf O Hf Hf O O O O O O O O O Hf Hf O O O Hf O Hf O O O O Hf O Hf O O O Hf O Hf Hf O O O O Hf Hf Hf O Hf Hf O Hf O O O Hf Hf Hf O O O Hf O Hf O O O O O O O O Hf O O O Ba O Sr O O O Ba O Ba O Ba O Ba O Ba Sr", "tags": "1010011110010111110000110000100011111101010100100001000111101011010101002212212212222111212111222221221121112122122111121111221212211121211112221111111111111111", "positions_angstrom": [[2.336, 4.668, 10.722], [8.64, 5.703, 7.76], [2.177, 9.794, 9.444], [5.654, 4.928, 6.95], [6.681, 10.021, 9.06], [5.309, 0.36, 8.922], [9.417, 3.607, 10.872], [4.487, 7.542, 11.853], [1.385, 4.672, 9.464], [6.353, 4.644, 8.397], [8.553, 8.902, 7.642], [4.615, 2.037, 15.277], [1.719, 0.686, 8.741], [9.229, 2.018, 11.137], [8.52, 6.736, 12.267], [10.157, 0.691, 10.745], [4.578, 0.972, 10.197], [0.217, 0.035, 12.076], [2.967, 1.622, 6.172], [2.766, 3.223, 5.861], [8.082, 9.222, 9.139], [2.188, 3.916, 8.23], [7.941, 7.908, 10.046], [3.068, 1.382, 15.269], [8.873, 7.211, 5.613], [7.969, 4.474, 8.607], [9.904, 9.843, 5.601], [2.728, 4.519, 6.814], [9.74, 4.378, 12.234], [0.227, 0.651, 6.142], [0.451, 7.987, 6.982], [4.494, 1.259, 5.678], [0.0, 6.152, 13.989], [9.224, 10.212, 9.834], [8.06, 4.262, 10.2], [3.361, 8.735, 9.061], [1.024, 1.384, 10.027], [8.089, 5.021, 14.196], [8.563, 2.838, 6.219], [4.798, 3.102, 12.893], [8.208, 5.837, 6.189], [9.627, 3.042, 15.079], [2.876, 1.287, 7.766], [7.067, 2.614, 14.417], [8.455, 3.114, 7.833], [5.592, 3.574, 6.085], [3.66, 6.55, 12.722], [9.53, 8.482, 6.428], [0.432, 0.506, 7.758], [6.58, 5.996, 6.142], [1.726, 0.815, 5.48], [3.833, 8.056, 10.434], [4.114, 5.325, 7.076], [0.811, 6.047, 8.769], [7.326, 1.817, 5.804], [7.437, 7.678, 11.575], [5.939, 0.733, 13.188], [5.555, 2.16, 13.923], [6.009, 9.606, 13.365], [1.43, 6.865, 7.517], [8.123, 3.664, 15.138], [1.761, 5.754, 6.366], [9.237, 5.634, 13.206], [0.01, 3.856, 9.736], [8.563, 4.352, 5.533], [5.985, 6.96, 11.498], [5.712, 1.647, 7.917], [4.432, 9.622, 8.246], [5.797, 2.002, 6.346], [4.687, 9.003, 12.603], [2.737, 7.598, 8.147], [9.898, 2.016, 5.838], [7.67, 2.928, 22.551], [9.144, 9.927, 23.936], [1.023, 1.188, 20.695], [9.146, 2.927, 23.936], [1.307, 8.177, 22.833], [6.383, 8.268, 20.669], [-0.06, 4.675, 24.304], [2.42, 6.427, 22.548], [-0.29, 0.545, 16.018], [5.141, 6.429, 22.354], [7.999, 1.178, 24.364], [2.748, 4.677, 24.362], [7.668, 6.43, 22.552], [3.827, 4.974, 20.006], [4.715, 3.035, 20.241], [2.172, 8.121, 18.987], [-0.061, 8.178, 24.306], [8.996, 8.014, 20.089], [5.14, 9.927, 22.355], [4.922, 9.953, 20.188], [3.837, 8.024, 20.229], [-0.434, 6.33, 20.349], [-0.106, 2.926, 22.348], [5.188, 1.176, 24.311], [2.422, 2.927, 22.548], [8.0, 8.179, 24.365], [3.894, 2.926, 23.938], [3.706, 1.135, 20.41], [6.557, 1.178, 22.84], [2.747, 1.178, 24.361], [6.262, 6.738, 18.462], [3.218, 6.526, 18.019], [6.559, 4.678, 22.838], [0.808, 9.959, 18.851], [5.218, 6.44, 20.234], [9.939, 10.114, 20.335], [-0.109, 9.926, 22.349], [6.189, 4.686, 20.771], [-0.108, 6.428, 22.349], [8.0, 4.68, 24.364], [7.453, 8.369, 18.748], [6.555, 8.178, 22.841], [1.309, 4.675, 22.833], [8.699, 8.096, 17.056], [2.195, 4.902, 18.761], [2.267, 1.098, 19.023], [9.136, 4.633, 19.834], [3.891, 9.926, 23.939], [1.105, 4.617, 20.625], [0.289, 2.336, 18.368], [1.292, 8.358, 16.958], [0.686, 2.47, 16.378], [1.308, 1.177, 22.832], [9.144, 6.428, 23.936], [1.046, 8.114, 20.707], [5.189, 4.676, 24.308], [1.957, 2.371, 14.598], [3.892, 6.426, 23.938], [5.143, 2.926, 22.354], [-0.312, 9.466, 17.196], [2.907, 2.998, 18.926], [6.18, 1.117, 20.679], [2.746, 8.177, 24.36], [3.34, 9.867, 18.631], [-0.061, 1.178, 24.304], [3.198, -0.006, 14.502], [0.733, 6.414, 18.751], [8.989, 1.392, 20.456], [-0.332, 2.965, 20.262], [2.419, 9.927, 22.549], [7.668, 9.928, 22.552], [5.187, 8.177, 24.313], [8.949, 0.54, 13.89], [1.458, 4.279, 16.834], [7.393, 1.545, 18.604], [5.58, 2.963, 18.534], [6.049, 9.778, 18.456], [8.779, 10.075, 18.627], [4.732, 3.624, 10.499], [7.738, 4.024, 16.623], [5.331, 4.742, 17.019], [6.276, 9.192, 14.846], [2.095, 4.763, 13.394], [7.275, 9.105, 12.369], [9.9, 5.958, 16.549], [2.442, 1.3, 16.79], [4.232, 8.844, 16.398], [2.762, 0.117, 12.133]]}, "run_times": ["melt and quench of 2 cells with the learned potential PET-MAD, 64 runs (160 atoms): 3,698 to 8,943 s each on 4 vCPUs (AMD EPYC, Intel Xeon).", "r²SCAN relaxation, 128 runs (160 atoms): 133 to 767 s each on 16 vCPUs (AMD EPYC, Intel Xeon).", "HSE06 single point, 4 runs (160 atoms): 456 to 1,087 s each on 16 vCPUs (AMD EPYC, Intel Xeon)."]}